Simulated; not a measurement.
{"formula": "CoV3O8", "space_group": "P1", "property": "Bader charges", "method": {"name": "r²SCAN+U (U = 2.3 eV on Co and 1 eV on V), with Bader's analysis of the density", "program": "our DFT code", "known_error": "In our tests on over 100 crystals, our DFT code's and VASP's mean charges of an element differed by 0.01 e in the median, and by about 0.3 e at most, in perchlorates, where our DFT code's match a calculation with all the electrons."}, "notes": ["Sites are numbered by element in the order of the structure's list, and are given only where an element's atoms differ by 0.05 e or more.", "A Bader charge is not an oxidation state: in a salt it's usually smaller, and in an alloy it also counts how the atoms share the space.", "Our own script averages the atoms' charges, and gives any maximum of the density on a bond between two like atoms of a non-metal or metalloid to those atoms.", "The remaining notes are on the crystal's structure and ground state.", "In our tests on oxides, the gap in r²SCAN with a U missed measured ones by 0.5 eV on average, and was about as often too wide as too narrow.", "r²SCAN+U can choose the wrong magnetic order, or give one to a crystal that really has none."], "caution": "The crystal's structure or ground state is in some doubt; see the notes after the results.", "structure": {"cell": {"a": 5.773, "b": 5.72, "c": 7.887, "alpha": 89.59, "beta": 89.69, "gamma": 89.62}, "sites": [["Co", "1a", 0, 0, 0], ["V", "1a", 0.0093, 0.5026, 0.7467], ["V", "1a", 0.4973, 0.9346, 0.2516], ["V", "1a", 0.5101, 0.4319, 0.4993], ["O", "1a", 0.0185, 0.772, 0.8229], ["O", "1a", 0.034, 0.3064, 0.901], ["O", "1a", 0.2367, 0.4649, 0.5965], ["O", "1a", 0.2349, 0.9484, 0.1676], ["O", "1a", 0.5204, 0.1483, 0.4122], ["O", "1a", 0.5418, 0.6545, 0.3458], ["O", "1a", 0.6998, 0.9797, 0.1059], ["O", "1a", 0.7432, 0.4595, 0.6409]], "relaxed_in": "r²SCAN+U (U = 2.3 eV on Co and 1 eV on V)", "starting_structure": "a calculated one from the Materials Project"}, "values": {"mean_charges_e": {"Co": 1.5, "V": 2.28, "O": -1.04}, "charges_of_unlike_sites_e": {"V1": 2.3, "V2": 2.3, "V3": 2.22, "O1": -1.01, "O2": -1.01, "O3": -1.08, "O4": -1.01, "O5": -1.07, "O6": -1.07, "O7": -1.01, "O8": -1.08}, "mean_basin_volumes_Å3": {"Co": 11.9, "V": 8.1, "O": 19.1}}, "ground_state": {"method": "r²SCAN+U", "program": "our DFT code", "energy_above_hull_meV_per_atom": 78, "magnetic_order": "antiferromagnetic"}, "notes_on_the_results": {"notes": ["The basins leave out 27% of the cell, where the density is under 0.001 electrons per bohr³.", "The remaining notes are on the crystal's structure and ground state.", "The crystal's relaxation moved far from the starting structure.", "The crystal lies 78 meV per atom above another structure of this formula, one from the Materials Project in space group Iba2.", "In rougher runs, whose k-points may differ, another magnetic order lies only 3.5 meV per magnetic atom above the one that is given, and has a gap in r²SCAN+U that is about 0.5 eV narrower."]}, "run_times": {"this_property": ["Our DFT code, r²SCAN+U single point with Bader charges (24 atoms, 90 k-points, spin-polarised): 3.0 min on 16 vCPUs (Intel Xeon)."]}}